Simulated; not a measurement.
{"formula": "Mn2CoNi", "space_group": "P4/mmm", "property": "orbital make-up of the electronic states", "method": {"name": "r²SCAN, with Löwdin's projections of the states", "program": "our DFT code", "known_error": "In our tests on 61 crystals, our DFT code and VASP agreed within 0.05 eV on a centre and 1 point on a share nine times in ten, but another choice of orbitals often changes a share by 10 to 60% of itself, and typically moves a centre by 0.1 eV, or by 0.3 for an early metal's d and 0.7 for a metal's p."}, "notes": ["Our DFT code projects the states on free atoms' orbitals, made orthogonal by Löwdin's method, and our own script averages over energy, so counts and shares are approximate.", "A shell's centre is the mean energy of the middle 80% of its filled states, over all its element's atoms, and its marks are the means around their 10% and 90% points. Its count includes its share of the bonds, so a formally empty shell has one too.", "Energies are from the Fermi level, and states are counted down to −12 eV. A shell may have gaps between its marks, so its centre is a mean and needn't be a level. Weight in a distant band can pull a mark far out, and the centre too.", "Densities of states are of both spins, and are converged to about 5%, except beside narrow peaks and in dips. Those at the Fermi level are averaged over about 0.1 eV, so beside a steep edge they take in its tail.", "The rest of the states lies in shells that aren't named, such as most elements' outer s, or in no orbital, as between the atoms. Most metals' empty p shells aren't projected on, so their neighbours' counts and shares take in part of that weight.", "The remaining notes are on the crystal's structure and ground state.", "r²SCAN puts the magnetic metals Cr, Fe and Co too low in energy beside many of their compounds, so one that has been made can seem unstable, most of all where that element is among its competing phases.", "r²SCAN can give a metal moments that are too large, or that the real one lacks, and can choose the wrong order.", "r²SCAN's large moments on Mn made several metals' volumes over 5% too large in our tests."], "values": {"filled_shells": {"Mn 3d": {"electrons_per_atom": 5.7, "centre_eV": -2.11, "lower_mark_eV": -4.1, "upper_mark_eV": -0.6}, "Co 3d": {"electrons_per_atom": 7.9, "centre_eV": -1.63, "lower_mark_eV": -3.6, "upper_mark_eV": -0.4}, "Ni 3d": {"electrons_per_atom": 8.8, "centre_eV": -2.39, "lower_mark_eV": -4.0, "upper_mark_eV": -1.2}}, "states_at_the_fermi_level_per_eV_per_atom": 0.48, "mean_states_per_eV_per_atom_in_ranges_from_the_fermi_level": {"−1.5 to 0 eV": 1.9, "−0.3 to 0 eV": 0.9, "0 to 0.3 eV": 0.21, "0 to 1.5 eV": 0.34}, "shares_at_the_fermi_level_percent": {"Co 3d": 40, "Mn 3d": 40, "Ni 3d": 7, "the rest": 13}, "states_at_the_fermi_level_per_eV_per_atom_of_its_element": {"Mn 3d": 0.38, "Co 3d": 0.77, "Ni 3d": 0.14}}, "structure": {"cell": {"a": 2.879, "c": 5.778}, "sites": [["Mn", "2g", 0, 0, 0.2436], ["Co", "1c", 0.5, 0.5, 0], ["Ni", "1d", 0.5, 0.5, 0.5]], "relaxed_in": "r²SCAN", "starting_structure": "a calculated one from the Alexandria database"}, "ground_state": {"method": "r²SCAN", "program": "our DFT code", "energy_above_hull_meV_per_atom": 23, "magnetic_order": "ferromagnetic"}, "notes_on_the_results": {"notes": ["Within 1.5 eV of the Fermi level the density of states, per eV and atom and averaged over about 0.1 eV, is highest (2.89) at −1.20 eV. It stays above half of that from −2.18 to −0.48 eV, which reaches beyond those 1.5 eV. Within 1.5 eV of the Fermi level it is lowest (0.13) at +0.35 eV."]}, "run_times": {"this_property": ["Our DFT code, r²SCAN single point with density of states (4 atoms, 864 k-points, 6,348-point k-mesh for the density of states, spin-polarised): 62 s on 4 vCPUs (Intel Xeon)."]}}